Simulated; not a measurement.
{"formula": "Rb2NpTa3O12", "space_group": "R-3m", "property": "spin–orbit splittings at the band edges", "method": {"name": "r²SCAN with spin–orbit coupling", "program": "dft", "known_error": "In our tests on 11 semiconductors with no atom heavier than tellurium, r²SCAN's split-off energies were typically 5% under the measured ones (in Carrier and Wei, arXiv:cond-mat/0403409), while its gaps are usually too narrow, and its spin splittings have had only one test against measurement (Sakano et al., arXiv:1205.3005)."}, "notes": ["The bands, and so the gap, were made self-consistent with spin–orbit coupling, with no atom moved.", "The crystal has an inversion, which with time reversal keeps every level twofold, so no band's spins are split.", "Coordinates of k are in the reciprocal axes of the conventional cell.", "The remaining notes are on the crystal's structure and ground state.", "Where empty 5f levels set the gap, that in r²SCAN can be far narrower than a hybrid functional's, and we haven't tested it against measurement.", "With spin–orbit coupling a gap in r²SCAN is usually too narrow, so it needn't be nearer the real one than the gap without."], "values": {"r²SCAN_gap_without_the_coupling_eV": 0.94, "r²SCAN_gap_with_the_coupling_eV": 0.79, "valence_top_at": "near k = (0.07, 0.07, 1.5)", "conduction_bottom_at": "zone-boundary point k = (0, 0, 1.5)", "valence_spin_splitting_meV": 0, "valence_spin_splitting_coefficient_α_eV_Å": 0, "conduction_spin_splitting_meV": 0, "conduction_spin_splitting_coefficient_α_eV_Å": 0}, "structure": {"cell": {"a": 7.39, "c": 18.759}, "sites": [["Rb", "6c", 0, 0, 0.3941], ["Np", "3a", 0, 0, 0], ["Ta", "9d", 0.5, 0, 0.5], ["O", "18h", 0.1255, 0.8745, 0.185], ["O", "18h", 0.1276, 0.8724, 0.9379]], "relaxed_in": "r²SCAN", "starting_structure": "a calculated one from the Alexandria database"}, "ground_state": {"method": "r²SCAN", "program": "dft", "energy_above_hull_meV_per_atom": 33, "magnetic_order": "none"}, "notes_on_the_results": {"notes": ["Without the coupling, neither edge is a threefold level that lies clear of the other bands, so no split-off energy is given."]}, "run_times": {"this_property": ["r²SCAN+SOC single point with band energies (18 atoms, 4×4×4 k-mesh, with a search for the band edges over many further k-points): 5.3 min on 16 vCPUs (Intel Xeon)."]}}